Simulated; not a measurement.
{"fragment": "CH3CH(CH3)NCHCNC(CH2)CH3", "formula": "C8H13N2", "face": "NiSi₂(111)", "about": "Part of a network of reactions for the thermal atomic layer deposition of NiSi2 on itself. The slab was cut from the crystal at rev-vdW-DF2's lattice (a = 5.437 Å), and is 10.9 Å thick, with its lowest 50% of atoms held and Si outermost. In rev-vdW-DF2 it had the lowest surface energy of 18 endings of 9 low-index faces that aren't polar, each in its smallest cell, at chemical potentials midway between those of the film's equilibria with its two neighbouring solids. In rev-vdW-DF2's tests of this slab with Cl, CO and an adatom, a finer k-mesh than the energies' moved an energy of adsorption by up to 0.02 eV (2.5%), a wider cell (where the site was the same) by 0.009 eV (1.1%), and more held layers by 0.01 eV (1.2%), where the percentages are of those energies' mean size.", "method": "Plane-wave PAW DFT. rev-vdW-DF2 made the structures and vibrations, from starts that learned potentials proposed, and r²SCAN+rVV10, optB88-vdW and RPBE are single points on those structures. optB88-vdW is close kin to rev-vdW-DF2, so their agreement shows little, and RPBE has no dispersion, so it binds large fragments too weakly. A star marks what is adsorbed. Each fragment is alone in its cell on a clean face, where a film that grows is crowded and rough. Energies are electronic, with no zero-point energy unless they say so. The slab is Ni48Si96, with its lowest 72 atoms held, in a cell of 1.54 nm² by 27.5 Å, with a dipole correction. Its k-mesh is 2×2 shifted for structures and 2×2 shifted for energies, which are extrapolated from a Gaussian smearing of 0.2 eV. Each energy had a search for lower electronic states. rev-vdW-DF2's also tested for a magnet, and the other methods have spin only where it found one. Free molecules and solids were relaxed in rev-vdW-DF2 too, in cells and meshes of their own, and each method has one cutoff for them and the slab. Atoms count as bonded within 1.22 times the sum of their covalent radii plus 0.1 Å, and hollows of different stacking aren't told apart. Wavenumbers are with the slab held still, so by the reduced mass the stretch of a bond to one of its atoms is too low, by up to about half where that atom is much the lighter.", "search": "The learned potential PET-MAD relaxed 112 starts, which were made by docking it at random sites. It then tried 96 changes to the lowest. Another learned potential relaxed 144 more starts. DFT relaxed 4 of the proposed structures.", "known_errors": ["Against 9 binding energies of H, O and small molecules on Ru, Rh and Ir, derived from measurements, the mean absolute error was 0.33 eV (29% of the mean size) in rev-vdW-DF2, 0.49 (43%) in r²SCAN+rVV10, 0.33 (29%) in optB88-vdW and 0.29 (25%) in RPBE. In rev-vdW-DF2, all of them were too strong. RPBE's error is mostly that of NH₃ and two alkanes, which it binds too weakly or not at all. In rev-vdW-DF2, 7 differences between them of over 0.2 eV (0.61 on average) were 25% off, and 100% had the right sign. So rev-vdW-DF2 missed our pass mark (0.2 eV and 25%, with differences under 50% off and 85% right in sign). Trends between faces are barely tested. No measured case had a halogen, a precursor or a large ligand, or was on Mo or a compound.", "A random 75 early fragments were searched again, about three times as hard and from another seed. In rev-vdW-DF2 that found a state over 0.1 eV lower (3% of a mean formation energy) in 6 of them, by at most 0.8 eV. The larger ones among them had had about 50 to 65 starts on PET-MAD, where later ones have 112."], "first_starts_that_became_something_else_on_PET-MAD": {"cyclo[C(CH3)CH2N(CH(CH3)2)CHCN]*": 1, "cyclo[C(CH3)CH2C(CHNCH(CH3)2)N]*": 1, "cyclo[C(CH2)(CH3)N(CH(CH3)2)CHCN]*": 1, "CH3CH(CH3)NCCNC(CH2)CH3* + H*": 1}, "formation_energy_eV": {"reaction": "8 CH4(g) + 2 NH3(g) → CH3CH(CH3)NCHCNC(CH2)CH3* + 12.5 H2(g)", "rev-vdW-DF2": 7.17, "r²SCAN+rVV10": 8.07, "optB88-vdW": 6.99, "RPBE": 10.26, "range": "3.27 eV, 40% of their mean size (1.08 eV without RPBE)", "signs": "agree"}, "in_rev-vdW-DF2": {"bonded": "C to 1 Si; C to 1 Ni and 1 Si; N to 1 Si", "bonds_to_the_slab_Å": {"C1–Si(s)": [1.93], "C10–Si(s)": [1.95], "C10–Ni(s)": [2.21], "N13–Si(s)": [1.82]}, "own_bonds_Å": {"C1–C4": 1.49, "C4–C5": 1.5, "C4–N9": 1.29, "N9–C10": 1.43, "C10–C11": 1.42, "C11–N13": 1.33, "N13–C14": 1.49, "C14–C16": 1.52, "C14–C20": 1.53}, "bader_charge_e": -1.72, "bader_charges_e": {"C1": -0.61, "C4": 0.63, "C5": 0.01, "N9": -1.1, "C10": -0.35, "C11": 0.53, "N13": -1.42, "C14": 0.32, "C16": 0.02, "C20": 0.02}, "work_function_eV": {"clean": 4.74, "with_it": 3.94}, "d_band_centre_of_the_bonded_atoms_when_clean_eV": -2.66, "largest_move_of_a_slab_atom_Å": 0.11, "poses_and_their_eV_above_it_on_the_structures_mesh": [["C to 1 Si; C to 1 Ni and 1 Si; N to 1 Si", 0.0], ["C to 1 Si; N to 1 Si (×2); C to 1 Ni and 1 Si", 0.09], ["C to 1 Si; C to 1 Ni and 1 Si; N to 1 Si", 0.19], ["C to 1 Si (×2); N to 1 Si", 0.27]], "structure_Å": "C1 0.00 0.00 1.91; H2 1.05 -0.14 2.22; H3 -0.58 -0.89 2.20; C4 -0.57 1.28 2.42; C5 0.33 2.17 3.22; H6 -0.18 3.12 3.45; H7 1.25 2.37 2.66; H8 0.62 1.67 4.16; N9 -1.76 1.71 2.12; C10 -2.63 0.86 1.37; C11 -3.17 -0.20 2.15; H12 -3.11 -0.07 3.24; N13 -3.67 -1.35 1.71; C14 -4.30 -2.31 2.65; H15 -4.74 -3.09 2.00; C16 -5.43 -1.67 3.45; H17 -6.17 -1.21 2.77; H18 -5.06 -0.90 4.14; H19 -5.94 -2.43 4.05; C20 -3.23 -2.96 3.53; H21 -2.45 -3.42 2.91; H22 -2.77 -2.22 4.20; H23 -3.69 -3.74 4.15; Si(s) -0.07 0.05 -0.02; Ni(s) -2.31 0.10 -0.68; Si(s) -3.52 1.98 0.05; Si(s) -3.52 -1.80 -0.05"}, "run_times": ["a search for a fragment's poses with the learned potential PET-MAD (167 atoms): 1,857 s on 16 vCPUs (AMD EPYC).", "relaxations with a learned potential, and not DFT (167 atoms): 32 s on one shared H100.", "rev-vdW-DF2 relaxation of a slab, 5 runs (144 to 167 atoms): 56 to 1,083 s each on 16 vCPUs (AMD EPYC, Intel Xeon).", "rev-vdW-DF2 single point on a slab, with a search for lower electronic states, 4 runs (144 to 167 atoms): 54 to 811 s each on 16 vCPUs (AMD EPYC, Intel Xeon).", "r²SCAN+rVV10 single point on a slab, with a search for lower electronic states, 2 runs (144 to 167 atoms): 326 to 441 s each on 16 vCPUs (AMD EPYC, Intel Xeon).", "optB88-vdW single point on a slab, with a search for lower electronic states, 2 runs (144 to 167 atoms): 44 to 98 s each on 16 vCPUs (AMD EPYC, Intel Xeon).", "RPBE single point on a slab, with a search for lower electronic states, 2 runs (144 to 167 atoms): 52 to 123 s each on 16 vCPUs (AMD EPYC, Intel Xeon).", "rev-vdW-DF2 force constants of an adsorbate by finite differences in the DFT code, 4 runs (167 atoms): 1,182 to 3,195 s each on 16 vCPUs (AMD EPYC, Intel Xeon)."]}